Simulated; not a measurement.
{"formula": "Ca2MnAlO5", "space_group": "Ima2", "property": "surface energy and work function", "of": {"face": "(1 0 1)", "terminations": ["Mn, with CaO2 at 0.60 Å beneath it as cut", "Ca, with O at 0.37 Å beneath it as cut"]}, "method": {"name": "r²SCAN on a slab", "program": "dft", "known_error": "In our r²SCAN tests on four faces of Fe and Ni, work functions were 0.25 to 1.0 eV too low, and Fe's mean surface energy matched measurement; other magnets' are untested."}, "notes": ["The slab was started in the crystal's magnetic order, and no other was tried at the face.", "The surface stress is rough: in our test on one face of a metal, it went from 0.8 to 1.9 N/m with the mesh and the thickness.", "The moments are sizes, for each element's outermost atoms, however deep those lie. Each is within a sphere whose radius is about 0.4 of its atom's shortest bond, so a change in that bond at the face changes the value by that alone.", "The cut breaks 18.5 Ca–O (2.47 to 2.90 Å), 6.9 Mn–O (1.93 to 2.20 Å) and 2.3 Al–O (1.80 Å) bonds per nm², for the two new faces together.", "The slab's two sides differ, so its energy and stress are their means, and any pair of numbers is in the order of the terminations.", "The slab's atoms weren't shaken in DFT, so any distortion that orders the orbitals at the face may have been missed. In our tests with a U on six faces whose ions have a choice of orbitals, shaking lowered two surface energies, by 12 and 23%.", "The slab is bare and stoichiometric. A learned potential (PET-OMat) chose its cut and starting positions, from which r²SCAN relaxed it, with its middle held. A reconstruction may have been missed, and no other thickness was tried.", "The remaining notes are on the crystal's structure and ground state.", "Without a U, r²SCAN can turn an insulating oxide or halide with moments into a metal.", "r²SCAN can give a metal moments that are too large, or that the real one lacks, and can choose the wrong order."], "caution": "Some of these results are doubtful; see the notes after them.", "values": {"mean_surface_energy_J_per_m2": 1.44, "work_function_eV": [3.32, 2.35], "mean_tensile_surface_stress_averaged_over_directions_N_per_m": -0.4, "outer_atoms_move_out_from_slab_middle_A": [{"Mn": -0.18}, {"Ca": -0.23}], "moment_within_spheres_of_topmost_atoms_μB": [{"Mn": 3.53}, {"Mn": 2.68}], "their_moment_within_spheres_in_the_crystal_μB": [{"Mn": 3.28}, {"Mn": 3.28}]}, "structure": {"cell": {"a": 14.661, "b": 5.543, "c": 5.276}, "sites": [["Ca", "8c", 0.1104, 0.0294, 0], ["Mn", "4a", 0, 0, 0.4904], ["Al", "4b", 0.25, 0.5738, 0.0318], ["O", "4b", 0.25, 0.6437, 0.3655], ["O", "8c", 0.0131, 0.7465, 0.2419], ["O", "8c", 0.1474, 0.0698, 0.4619]], "relaxed_in": "r²SCAN", "starting_structure": "a measured one from the Crystallography Open Database", "slab": {"atoms": 54, "thickness_A": 14.9, "surface_cell": {"a": 5.54, "b": 8.27, "gamma": 109.6}}}, "ground_state": {"method": "r²SCAN", "program": "dft", "energy_above_hull_meV_per_atom": 0, "magnetic_order": "ferromagnetic", "kind_of_order_is_decided_in_this_method": false}, "notes_on_the_results": {"notes": ["In r²SCAN+U (U = 1.7 eV on Mn) the crystal is a metal. Here it's relaxed and cut without the U, which our slabs keep only for closed shells, or for magnets with a clear gap. The slab's d or f electrons may still have settled in other orbitals than the crystal's, which isn't checked directly.", "The remaining notes are on the crystal's structure and ground state.", "The magnetic order is undecided, since the lowest states are too close to rank with confidence.", "The gap depends on the order: in r²SCAN and on the same k-points, another state, with opposed spins and no net moment, has a gap of 0.89 eV."]}, "run_times": {"this_property": ["The learned potential PET-OMat, first guess at the structure, which DFT may not use (18 atoms): 13 s on 4 vCPUs (AMD EPYC).", "The learned potential PET-OMat, screening and relaxations of candidate slabs, 4 runs (at most 96 atoms): from 98 s (1 face) to 6.1 min (12 faces) on 16 vCPUs (AMD EPYC), summing to 13 min.", "r²SCAN relaxation in a fixed cell, 6 runs (spin-polarised, cell with vacuum): from 3.0 min (36 atoms, 49 k-points, 7 steps) to 8.4 min (72 atoms, 28 k-points, 8 steps) on 16 vCPUs (AMD EPYC), summing to 30 min.", "r²SCAN single point, 12 runs (spin-polarised): from 2.6 min (18 atoms, 980 k-points) to 6.9 min (72 atoms, 55 k-points, cell with vacuum) on 16 vCPUs (AMD EPYC), summing to 57 min.", "r²SCAN single point with band energies (72 atoms, 44 k-points, bands at 18 k-points, spin-polarised, cell with vacuum): 9.1 min on 16 vCPUs (AMD EPYC).", "Together these used 29 vCPU-hours.", "These runs were for 6 cuts of its faces together."]}}